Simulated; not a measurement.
{"formula": "Bi3O5", "space_group": "P-1", "property": "point defect", "of": {"defect": "Bi vacancy", "site_is_one_of": [["Bi", "1a", 0, 0, 0], ["Bi", "1b", 0, 0, 0.5], ["Bi", "2i", 0.2915, 0.4031, 0.1604], ["Bi", "2i", 0.3288, 0.3581, 0.6457]]}, "method": {"name": "r²SCAN supercell at one k-point, searched from several starting structures in PBEsol, corrected for its size, and set against HSE06's band edges", "program": "VASP 6.6.1, with our DFT code for the band edges and the permittivity, and pydefect 0.10.1 for the correction"}, "notes": ["The band edges are HSE06's, by our DFT code, 2.2 eV apart. Aligned by the mean electrostatic potential, HSE06's valence-band top lies 0.45 eV below r²SCAN's, and its conduction-band bottom 0.25 eV above r²SCAN's, whose gap is 1.49 eV with the supercell's settings. These values leave out spin–orbit coupling, which narrows the ground state's gap by 0.05 eV. Unless it is said below, a deep level stays put while those edges move, so its depth changes by that edge's shift.", "The remaining notes are on the crystal's structure and ground state.", "The gap in r²SCAN is typically 20 to 30% too narrow, by our tests."], "caution": "Some of these results are doubtful; see the notes after them.", "values": {"stable_charges": null, "transition_levels": null, "formation_energy_with_fermi_level_at_valence_band_top_eV": null, "formation_energy_with_fermi_level_in_mid_gap_eV": null}, "structure": {"cell": {"a": 5.748, "b": 6.689, "c": 8.087, "alpha": 69.87, "beta": 89.49, "gamma": 67.78}, "sites": [["Bi", "1a", 0, 0, 0], ["Bi", "1b", 0, 0, 0.5], ["Bi", "2i", 0.2915, 0.4031, 0.1604], ["Bi", "2i", 0.3288, 0.3581, 0.6457], ["O", "2i", 0.0712, 0.3017, 0.9735], ["O", "2i", 0.096, 0.3402, 0.3839], ["O", "2i", 0.1451, -0.0024, 0.768], ["O", "2i", 0.3573, 0.7228, 0.1444], ["O", "2i", 0.3922, 0.6845, 0.5502]], "relaxed_in": "r²SCAN", "starting_structure": "a calculated one from the Alexandria database"}, "ground_state": {"method": "r²SCAN", "program": "our DFT code", "energy_above_hull_meV_per_atom": 64, "magnetic_order": "none"}, "notes_on_the_results": {"notes": ["By its imaginary polar vibration the perfect crystal would distort at 0 K, and these numbers are for the undistorted form.", "Charges from +3 to −3 were calculated, in a supercell of 64 atoms whose images lie 10.0 Å apart. There, at one mean-value k-point, away from Γ, VASP relaxed 23 defect structures with PBEsol, and then, with r²SCAN, the best at each charge that the defect held. A relaxation stops, often at its first step in the second functional, once it is predicted to gain under 4 meV more in the first or 8 meV in the second, and that gain is counted. One that runs out of steps may have up to 50 meV left. The size correction (after Kumagai and Oba) uses a static permittivity taken as 28 to 123 by axis. In our DFT code's perturbation theory with r²SCAN a polar vibration is imaginary, at 23i cm⁻¹, so the crystal has no static permittivity of its own, and that vibration is taken as real and very soft. Of the four sites that Bi has, only three were calculated.", "The defect's levels aren't settled, since at a charge of −3 the whole cell rearranged. Started from the same rearrangement, the perfect supercell falls by 0.14 eV in PBEsol, so at the search's rough settings the crystal itself isn't stable.", "The study goes on without counting those runs of the defect, so none of the numbers below is settled. That leaves no calculated state at a charge of −3, though one there may be stable. It may lie far lower, so any formation energy below may be far too high, and any charge beyond those that were calculated is a guess. As the Fermi level rises through the gap, the defect's charge goes from +3 to +1, then −1, then −2. (+3/+1) lies 0.69 eV above the valence-band top and 1.51 eV below the conduction-band bottom. It takes more than one electron at once (negative U), and there the charge +2 lies 0.62 eV higher. (+1/−1) isn't settled: at a charge of 0, not every starting structure settled in the search for a distortion that traps its hole. Whatever that state's energy, the charges +1 and −1 cross 0.91 eV above the valence-band top and 1.29 eV below the conduction-band bottom, so the acceptor level is at least that deep. The charge of +1 may not be stable at all, since the state at a charge of 0 may lie lower. (−1/−2) lies 1.37 eV above the valence-band top and 0.83 eV below the conduction-band bottom. At a charge of −2 the hole has a wide orbital made of the band's own states, so that hole's energy is counted from the valence-band top, and moves with it from r²SCAN to HSE06. But one of the defect's orbitals is on the border between those that move with their band edge and those that don't, which leaves its level (−1/−2) unsettled.", "At a charge of +1, its 4 nearest O (at first 2.12 to 2.40 Å away) move by 0.3 to 0.5 Å outwards, and 3 atoms have between them formed 1 Bi–O bond of 2.26 Å and 1 Bi–Bi bond of 3.54 Å. At a charge of +3, its 4 nearest O (at first 2.12 to 2.40 Å away) move by 0.2 to 0.5 Å outwards, and 4 atoms have between them formed 2 Bi–O bonds of 2.32 to 2.38 Å. At a charge of −1, its 4 nearest O (at first 2.12 to 2.40 Å away) move by 0.1 to 0.5 Å outwards, and 4 atoms have between them formed 2 Bi–O bonds of 2.33 to 2.53 Å. At a charge of −2, with one unpaired electron and 79% of the atoms' spin on five O and one Bi, its 4 nearest O (at first 2.12 to 2.40 Å away) move by 0.1 to 0.5 Å outwards, and 4 atoms have between them formed 2 Bi–O bonds of 2.33 to 2.50 Å.", "Formation energy, not settled: 0.97 eV with the Fermi level in mid-gap (−1.12 eV at the valence-band top and −0.95 eV at the conduction-band bottom), with a chemical potential, counted from the element at 0 K, of −2.72 eV for Bi, in equilibrium with solid Bi₂O₃ from the Materials Project and solid Bi₄O₇ from the Materials Project. By these energies the crystal can't form from O₂ at 1000 K and 1 bar (−1.10 eV for O), so, of the growths that its competing phases allow, the one that needs the least of that gas is taken, whether or not it is the best. Where the energy is below zero, the defect would form until it had moved the Fermi level. These energies put the crystal 64 meV per atom above its competing phases of other formulas, so it is taken as level with them, which narrows the chemical potentials' range or fixes them.", "At a charge of −2 the defect can capture a hole from the valence-band top, which frees 1.37 eV. Its luminescence isn't settled, since its level (−1/−2) turns on whether one of its orbitals moves with a band edge, which is in doubt, so these numbers are only for information. The atoms then move, by 4.6 amu^½ Å in mass-weighted distance, and give 0.60 eV to phonons, so the emission peaks at 0.77 eV. Of that relaxation, 0.10 eV is the correction for the cell's size, mostly for the ions' polarisation beyond it. The motion and its forces are only those within the cell. By the forces that set off that motion, the phonons' mean energy is 37 meV, and so the Huang–Rhys factor is 16. That makes the band 0.35 eV wide at half its height in the cold, and 0.45 eV at 300 K. The two states' parabolas cross 0.24 eV up, which is the classical barrier to capture without light. Any error in HSE06's gap passes into these energies.", "At a charge of +3, +1, −1 and −3 at least one starting structure didn't settle, or rearranged the whole cell, and is left out. It didn't settle on every site, so a lower one may have been missed. Not every starting structure settled in the search for a distortion that traps a hole at a charge of −1, so a lower state at a charge of 0 may have been missed.", "These further numbers aren't settled. A state at a charge of 0 isn't counted, since a carrier might trap itself more deeply. A state at a charge of −3 isn't counted, since the whole cell rearranged. If they are counted, then by r²SCAN's own states, at +3, +2, +1, 0, −1, −2 and −3, the metastable (0/−1) lies 0.46 eV above the valence-band top, and (+1/−3) lies 0.79 eV above the valence-band top. A carrier in a wide orbital is counted from its band edge there, and moves with it from r²SCAN to HSE06. The energy of a hole in a wide orbital depends on the cell. At its one k-point, the perfect crystal's highest filled level lies 0.09 eV below the valence-band top. A rearranged cell's energy may include the 0.14 eV that the perfect supercell gains too. The formation energy in mid-gap is then 0.12 eV, under the conditions of growth that favour the defect most. At a charge of 0 the search for a trapped hole found one that is bound by 0.63 eV, but only 19% of it lies on its leading atom. The distortion that traps the hole costs 0.58 eV, so that its light would peak at 0.98 eV."], "on_the_method": {"known_error": "This sort of defect wasn't checked systematically, but donors' levels deeper than 0.1 eV were 0.4 eV from measured ones on average, and anion vacancies' 0.6 eV; formation energies were 0.5 eV off for Schottky and Frenkel pairs, nearly all in halides, and a like calculation of neutral oxygen vacancies was 0.8 eV off."}}, "run_times": {"this_property": ["Our DFT code, r²SCAN single point (16 atoms, 48 k-points): 14 s on 4 vCPUs (Intel Xeon).", "Our DFT code, HSE06 single point with band energies (16 atoms, 48 k-points, bands at 2 k-points): 2.3 min on 16 vCPUs (Intel Xeon).", "Our DFT code, r²SCAN single point with band energies (16 atoms, 90 k-points, bands at 4 k-points): 17 s on 16 vCPUs (Intel Xeon).", "Our DFT code, r²SCAN DFPT Γ-point phonons, permittivity and Born charges with their ground state (16 atoms, 60 k-points, further k-points of its own for the field's response): 66 s on 16 vCPUs (AMD EPYC).", "Our DFT code, r²SCAN DFPT Γ-point phonons with their ground state (16 atoms, 240 k-points): 2.1 min on 16 vCPUs (AMD EPYC).", "pydefect, finite-size charge corrections, 41 runs: 2 to 4 s each on 4 vCPUs, summing to 1.7 min.", "Its runs, timed or not, include those on the perfect crystal, and any on an element, but not those behind its hull of competing phases."]}}